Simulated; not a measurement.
{"formula": "PtAu2Zn3", "space_group": "P4/mmm", "property": "relaxed structure and formation energy", "method": {"name": "r²SCAN", "program": "dft", "known_error": "On alloys and other crystals with few anions or none in our tests, it missed measured formation enthalpies by 0.05 eV per atom and volumes by 1.5% on average. Its competing phases and elements may have used any of our builds. Put on one zero, their energies agreed within 0.13 meV per atom in nine of ten, but about one magnetic run in fifty ended in another state."}, "notes": ["The values with spin–orbit coupling rest on a further run, with no atom moved. All the others leave it out.", "The hull is built from a list of measured and predicted phases of these elements, in the same method. Most of those were relaxed by a learned potential and then loosely by DFT, which in a few left the potential's cell as it was.", "In our tests the cohesive energies of 22 transition metals missed by 0.4 eV per atom on average, and a compound carries its elements' errors in proportion.", "The states at the Fermi level are averaged over about 0.1 eV.", "A label such as Zn1 counts that element's sites, in the structure's order.", "The formation energy is relative to fcc Pt, fcc Au and hcp Zn.", "Our list of phases has no other structure of this formula, so none was compared."], "structure": {"cell": {"a": 2.925, "c": 10.627}, "sites": [["Pt", "1a", 0, 0, 0], ["Au", "2g", 0, 0, 0.3299], ["Zn", "1d", 0.5, 0.5, 0.5], ["Zn", "2h", 0.5, 0.5, 0.1562]], "relaxed_in": "r²SCAN", "before_relaxation": {"source": "a calculated one from the Alexandria database", "space_group": "P4/mmm", "cell": {"a": 3.065, "c": 10.029}, "sites": [["Pt", "1a", 0, 0, 0], ["Au", "2g", 0, 0, 0.3289], ["Zn", "1d", 0.5, 0.5, 0.5], ["Zn", "2h", 0.5, 0.5, 0.1557]]}}, "values": {"formation_energy_eV_per_atom": -0.344, "energy_above_hull_meV_per_atom": 22, "cohesive_energy_eV_per_atom": 3.17, "band_gap_eV": 0.0, "states_at_fermi_level_per_eV_per_atom": 0.29, "unenhanced_sommerfeld_coefficient_mJ_per_K2_per_mol_of_atoms": 0.69, "density_g_per_cm3": 14.34, "volume_Å3_per_atom": 15.15, "magnetic_order": "none", "formation_energy_with_spin_orbit_eV_per_atom": -0.338, "band_gap_with_spin_orbit_eV": 0.0, "states_at_fermi_level_with_spin_orbit_per_eV_per_atom": 0.31, "dimensions_of_bonding": 3, "is_polar": false, "nearest_neighbours_Å": {"Pt–Zn": 2.65, "Au–Zn": 2.75}, "neighbours": {"Pt": "8 Zn at 2.65 Å and 4 Pt at 2.92 Å [cuboctahedron]", "Au": "8 Zn (4 at 2.75 and 4 at 2.77 Å) and 4 Au at 2.92 Å [cuboctahedron]", "Zn1": "8 Au at 2.75 Å and 4 Zn at 2.92 Å [cuboctahedron]", "Zn2": "4 Pt at 2.65 Å, 4 Au at 2.77 Å and 4 Zn at 2.92 Å"}, "shortest_distances_of_other_pairs_Å": {"Pt–Au": 3.51}, "lowest_mixture_of_other_formulas": [{"formula": "AuZn", "space_group": "P2_13", "share_of_atoms": 0.667, "formation_energy_eV_per_atom": -0.232, "structure_is_by_analogy": true}, {"formula": "PtZn", "space_group": "P4/mmm", "share_of_atoms": 0.333, "formation_energy_eV_per_atom": -0.632, "structure_is_from": "the Materials Project"}], "energy_above_that_mixture_meV_per_atom": 22}, "notes_on_the_results": {"notes": ["DFT reaches this structure both by itself and after a learned potential has taken the relaxation's first steps. No distortion of lower symmetry was looked for, except any that an order of spins or orbitals brings, so the crystal may be unstable against one.", "The AuZn in the mixture lies 10 meV per atom below a measured form, which is in space group Pm-3m (COD 1510322).", "No lower state came from starting with parallel or opposed spins."]}, "run_times": {"relaxation_and_ground_state": ["The learned potential PET-MAD, first guess at the structure, which DFT may not use (6 atoms): 18 s on 4 vCPUs (AMD EPYC).", "r²SCAN single point, 12 runs: from 7 s (6 atoms, 128 k-points, spin-polarised) to 27 s (12 atoms, 200 k-points, spin-polarised, light settings) on 4 vCPUs (AMD EPYC), summing to 2.6 min.", "r²SCAN relaxation, 3 runs (6 atoms): from 8 s (243 k-points, 3 steps) to 12 s (400 k-points, 4 steps) on 4 vCPUs (AMD EPYC), summing to 31 s.", "r²SCAN relaxation (6 atoms, 972 k-points, 9 steps): 11 s on 16 vCPUs (AMD EPYC).", "r²SCAN single point with band energies (6 atoms, 484 k-points, bands at 241 k-points): 19 s on 4 vCPUs (AMD EPYC).", "r²SCAN single point with density of states (6 atoms, 200 k-points, 1,600-point k-mesh for the density of states): 12 s on 4 vCPUs (AMD EPYC).", "r²SCAN+SOC single point with density of states (6 atoms, 200 k-points, 1,600-point k-mesh for the density of states): 11 s on 16 vCPUs (AMD EPYC).", "Together these used 22 vCPU-minutes."]}}